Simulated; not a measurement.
{"formula": "AuAl7", "space_group": "Fm-3m", "property": "Bader charges", "method": {"name": "r²SCAN, with Bader's analysis of the density", "program": "our DFT code", "known_error": "In our tests on over 100 crystals, our DFT code's and VASP's mean charges of an element differed by 0.01 e in the median, and by about 0.3 e at most, in perchlorates, where our DFT code's match a calculation with all the electrons."}, "notes": ["Sites are numbered by element in the order of the structure's list, and are given only where an element's atoms differ by 0.05 e or more.", "A Bader charge is not an oxidation state: in a salt it's usually smaller, and in an alloy it also counts how the atoms share the space.", "Our own script averages the atoms' charges, and gives any maximum of the density on a bond between two like atoms of a non-metal or metalloid to those atoms.", "Electrons between the atoms, as in an electride, count as an atom's unless the density has a maximum there.", "The values leave out spin–orbit coupling."], "structure": {"cell": {"a": 7.984}, "sites": [["Au", "4a", 0, 0, 0], ["Al", "4b", 0.5, 0.5, 0.5], ["Al", "24d", 0, 0.25, 0.25]], "relaxed_in": "r²SCAN", "starting_structure": "a calculated one from the Alexandria database"}, "values": {"mean_charges_e": {"Au": -2.36, "Al": 0.34}, "charges_of_unlike_sites_e": {"Al1": 0.06, "Al2": 0.38}, "mean_basin_volumes_Å3": {"Au": 27.6, "Al": 14.2}}, "ground_state": {"method": "r²SCAN", "program": "our DFT code", "energy_above_hull_meV_per_atom": 110, "magnetic_order": "none"}, "run_times": {"this_property": ["Our DFT code, r²SCAN single point with Bader charges (8 atoms, 9×9×9 k-mesh): 10 s on 4 vCPUs (AMD EPYC)."]}}